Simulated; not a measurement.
{"formula": "NaB3H8", "space_group": "Pmmn", "property": "relaxed structure and formation energy", "method": {"name": "r²SCAN+rVV10", "program": "dft", "known_error": "On layered crystals in our tests, it missed measured formation enthalpies by 0.08 eV per atom and volumes by 1.9% on average. Its competing phases and elements may have used any of our builds. Put on one zero, their energies agreed within 0.13 meV per atom in nine of ten, but about one magnetic run in fifty ended in another state."}, "notes": ["The hull is built from a list of measured and predicted phases of these elements, in the same method. Most of those were relaxed by a learned potential and then loosely by DFT, which in a few left the potential's cell as it was.", "The formation energy leaves out zero-point energy, which matters with so much hydrogen.", "A label such as B1 counts that element's sites, in the structure's order.", "The formation energy is relative to bcc Na, α-rhombohedral B and H₂ molecules.", "The gap in r²SCAN+rVV10 is typically 20 to 30% too narrow, by our tests."], "structure": {"origin_choice": 2, "cell": {"a": 4.572, "b": 7.515, "c": 5.896}, "sites": [["Na", "2a", 0.25, 0.25, 0.0505], ["B", "2b", 0.25, 0.75, 0.5152], ["B", "4e", 0.25, 0.6317, 0.2528], ["H", "4e", 0.25, 0.5668, 0.4507], ["H", "4f", 0.5267, 0.25, 0.3783], ["H", "8g", 0.0278, 0.5673, 0.1789]], "relaxed_in": "r²SCAN+rVV10", "before_relaxation": {"source": "a calculated one from the Materials Project", "space_group": "Pmmn", "origin_choice": 2, "cell": {"a": 4.714, "b": 8.432, "c": 5.984}, "sites": [["Na", "2a", 0.25, 0.25, 0.0502], ["B", "2b", 0.25, 0.75, 0.4898], ["B", "4e", 0.25, 0.6444, 0.2324], ["H", "4e", 0.25, 0.5846, 0.427], ["H", "4f", 0.5323, 0.25, 0.4024], ["H", "8g", 0.0342, 0.5872, 0.1565]]}}, "values": {"formation_energy_eV_per_atom": -0.207, "energy_above_hull_meV_per_atom": 62, "cohesive_energy_eV_per_atom": 3.43, "band_gap_eV": 5.23, "gap_is_direct": true, "least_direct_gap_eV": 5.23, "density_g_per_cm3": 1.04, "volume_Å3_per_atom": 8.44, "magnetic_order": "none", "dimensions_of_bonding": 2, "is_polar": false, "nearest_neighbours_Å": {"B–H": 1.2, "Na–H": 2.31}, "neighbours": {"Na": "10 H (6 at 2.31 and 4 at 2.70 Å)", "B1": "4 H (2 at 1.20 and 2 at 1.43 Å) and 2 B at 1.78 Å (B–B–B 60°)", "B2": "3 H (2 at 1.21 and 1 at 1.27 Å) and 2 B at 1.78 Å (B–B–B 60°)", "H1": "2 B at 1.27 and 1.43 Å (83° apart)", "H2": "1 B at 1.20 Å and 1 Na at 2.31 Å", "H3": "1 B at 1.21 Å and 2 Na at 2.31 and 2.70 Å"}, "lowest_mixture_of_other_formulas": [{"formula": "Na2B12H12", "space_group": "P2_1/c", "share_of_atoms": 0.433, "formation_energy_eV_per_atom": -0.35, "structure_is_from": "the Materials Project"}, {"formula": "NaBH4", "space_group": "P4_2/nmc", "share_of_atoms": 0.3, "formation_energy_eV_per_atom": -0.389, "structure_is_from": "the Materials Project"}, {"formula": "H2", "space_group": "I4/mmm", "share_of_atoms": 0.267, "formation_energy_eV_per_atom": -0.004, "structure_is_from": "the Materials Project"}], "energy_above_that_mixture_meV_per_atom": 62}, "measured": ["Measured on NaB3H8 (Pmn21): volume 8.70 Å³/atom (173 K, diffraction)."], "notes_on_the_results": {"notes": ["DFT reaches this structure both by itself and after a learned potential has taken the relaxation's first steps. No distortion of lower symmetry was looked for, except any that an order of spins or orbitals brings, so the crystal may be unstable against one.", "Through its 10 H, Na shares edges with 4 Na and 2 B, and corners with 6 B. Through its 4 H, B1 shares corners with 2 Na and 2 B (B–H–B 83°). Through its 3 H, B2 shares an edge with 1 Na, and corners with 2 Na and 1 B (B–H–B 83°).", "The strongest bonds, judged by their lengths, form layers, and the shortest contact between those is H–H at 2.35 Å. Between atoms other than H it is Na–B at 3.11 Å.", "Another structure of this formula, a measured one (COD 4337144) in space group Pmn2_1, lies 6 meV per atom below the crystal. That structure has a formation energy of −0.213 eV per atom and 8.0 Å³ per atom, and is listed with 24 atoms in its primitive cell. On its own mesh of k-points, that structure's gap is 6.1 eV in r²SCAN+rVV10.", "No moments survive from a start with parallel spins.", "The band gap is direct, at Γ."]}, "run_times": {"relaxation_and_ground_state": ["r²SCAN+rVV10 single point, 2 runs (24 atoms, spin-polarised): 7 s (36 k-points) and 12 s (54 k-points) on 4 vCPUs (Intel Xeon).", "r²SCAN+rVV10 relaxation, 2 runs (24 atoms): 5 s (36 k-points, 10 steps) and 15 s (54 k-points, 11 steps) on 16 vCPUs.", "r²SCAN+rVV10 relaxation (24 atoms, 36 k-points, 3 steps): 7 s on 4 vCPUs (Intel Xeon 6975P-C).", "r²SCAN+rVV10 relaxation (24 atoms, 200 k-points, 2 steps): 3 s on one H100 GPU.", "r²SCAN+rVV10 single point with band energies, 3 runs (24 atoms, 54 k-points): from 8 s (bands at 21 k-points) to 16 s (bands at 72 k-points) on 4 vCPUs (Intel Xeon), summing to 32 s.", "Together these used 9.2 vCPU-minutes and 3 s of an H100."]}}